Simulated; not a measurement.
{"reaction": "In(dmap)3 + H2O → In(OH)(dmap)2 + Hdmap", "what": "Exchange of dmap in tris(1-dimethylamino-2-propoxo)indium with H2O, in the gas", "ligands": {"dmap": "1-dimethylamino-2-propoxo", "OH": "hydroxo"}, "about": "Each species is calculated as one uncharged molecule in vacuum, in its lowest form found, whatever its form in a real solid, liquid or vapour. Molecules are chosen to fill series, and some have never been made.", "series": ["Exchange of dmap in M(dmap)3 with H2O, in the gas", "Exchange of X in InX3 with H2O, in the gas"], "method": {"program": "The DFT code, in Gaussian basis sets, with all electrons and scalar relativity (X2C).", "structures": "Shapes, conformers and spins were searched with the learned potential OrbMol-v2. The lowest few of each spin were then relaxed in PBE0-D3(BJ), which also gave the harmonic vibrations. That used x2c-TZVPPall on C and H, and the energies' basis on other atoms.", "energies": "Single points on those structures, each with a search for lower electronic states, in x2c-TZVPPall (quadruple zeta from K on) with added diffuse functions, and with no counterpoise correction. Open shells are unrestricted, and so is a singlet where that lowers it. Each species has the spin that is lowest in ωB97M-V, which is the main method. ωB97M(2) is a double hybrid.", "thermal_terms": "An ideal gas at 1 bar, of rigid rotors with PBE0-D3(BJ)'s unscaled harmonic vibrations. The entropy of modes under about 100 cm⁻¹ is damped by Grimme's formula. Only one conformer counts, so entropies and free energies of floppy molecules are rough. All the methods share these terms, and the spin–orbit shift.", "charges_and_bond_orders": "Intrinsic charges and spin populations come from the DFT code's own form of intrinsic atomic orbitals, and bond orders are Wiberg–Mayer indices in similar orbitals.", "spin_orbit_coupling": "Its shift is that of self-consistent two-component PBE0, in a triple-zeta basis with spin–orbit core potentials on heavy atoms. A light degenerate radical has its first-order lowering instead, and a free F, Cl or Br atom has its hydride's shift plus that lowering (an atom's from the DFT code's built-in PBE atom)."}, "check_against_measurements": "This reaction counts as unchecked, as the check had too few cases like it. On 30 measured exchange enthalpies (nearly all the mean, per ligand, of replacing all of a centre's halides, methyls or hydrides with HF or water), ωB97M-V is off by a mean of 5 kJ/mol (11%), and passes the marks that were set beforehand.", "check_of_the_search": "Of 139 random reactions that were searched again, with 2.5 times the effort and other random starts, 0 of 263 species and 2 of 32 saddles came out over 4 kJ/mol lower. The largest fall in a barrier was 41 kJ/mol (13%). The reaction enthalpies moved by a mean of 0.1 kJ/mol (0.04%). That leaves out 1 whose repeat hadn't ended.", "products_less_reactants": {"enthalpy_at_298_K_kJ_per_mol": {"ωB97M-V": 20.3, "PBE0-D3(BJ)": 14.5, "r²SCAN-D4": 17.0, "ωB97M(2)": 17.9}, "agreement": "The 4 values agree on its sign. They span 6 kJ/mol, or 29% of ωB97M-V's.", "its_parts_kJ_per_mol": {"ωB97M-V electronic energy": 19.6, "spin–orbit shift": 0.0, "PBE0-D3(BJ) zero-point energy": 3.6, "heating to 298 K": -2.8}, "PBE0-D3(BJ)_entropy_at_298_K_J_per_mol_K": 70, "ωB97M-V_Gibbs_energy_at_1_bar_kJ_per_mol": {"298 K": -1, "500 K": -16, "700 K": -31}, "D3(BJ)_dispersion's_part_of_PBE0's_value_kJ_per_mol": 30.8}, "barrier": {"path": "One step, in the reactant's spin, in which one molecule of the co-reactant binds to the centre, and passes a hydrogen to the leaving ligand's donor atom. No other mechanism was searched, and one may be faster. Any complex of the two reactants isn't calculated here. Where a Lewis acid meets a base such as NH3 or H2O, the barrier from their complex can be higher by 100 kJ/mol or more.", "search": "It's the lowest found in 32 tries with the learned potential OrbMol-v2, refined in PBE0-D3(BJ). Only the potential's own saddle, which lies close by, was followed downhill to both sides.", "check_against_measurements": "This kind of step is unchecked, as the check had no such case. A check on 9 measured activation energies (of β-hydride elimination from alkyls of B, Al and Ga, and of the decay of SiH4, Si2H6 and GeH4) missed its marks, as only 5 gave a saddle in PBE0. With ωB97M-V added for such saddles, 9 of the same cases give one, and ωB97M-V is off by a mean of 10 kJ/mol (6.3%), and most on Si2H6, whose saddle lies under its products. Its changes between like molecules are 83% off, and too few are clear for a verdict.", "notes": ["The saddle lies below the separate reactants, which first bind to each other.", "In enthalpy the saddle lies below the separate products, so parting those takes more than this barrier."], "from_the_separate_reactants_to_the_saddle_without_tunnelling": {"enthalpy_at_298_K_kJ_per_mol": {"ωB97M-V": -18.2, "PBE0-D3(BJ)": -16.9, "r²SCAN-D4": -29.3, "ωB97M(2)": -13.8}, "agreement": "The 4 values agree on its sign. They span 15 kJ/mol, or 85% of ωB97M-V's.", "its_parts_kJ_per_mol": {"ωB97M-V electronic energy": -14.1, "spin–orbit shift": 0.1, "PBE0-D3(BJ) zero-point energy": 2.3, "heating to 298 K": -6.5}, "PBE0-D3(BJ)_entropy_at_298_K_J_per_mol_K": -169, "ωB97M-V_Gibbs_energy_at_1_bar_kJ_per_mol": {"298 K": 32, "500 K": 66, "700 K": 99}, "D3(BJ)_dispersion's_part_of_PBE0's_value_kJ_per_mol": -14.9}, "saddle_in_PBE0-D3(BJ)": {"imaginary_wavenumber_cm⁻¹": 682, "breaking": [{"bond": "O–H", "length_Å": 1.203, "order": 0.43}, {"bond": "In–O", "length_Å": 2.374, "order": 0.27}], "forming": [{"bond": "O–H", "length_Å": 1.216, "order": 0.41}, {"bond": "In–O", "length_Å": 2.245, "order": 0.34}], "moving_hydrogen's_intrinsic_charge_e": 0.35, "centre's_intrinsic_charge_e": 1.16, "atoms_Å": "In 0.000 0.000 0.000; O 1.989 -0.025 0.588; C 2.980 0.442 -0.255; C 4.334 -0.074 0.198; C 2.720 0.011 -1.695; N 1.382 0.392 -2.128; C 1.332 1.811 -2.462; C 0.962 -0.389 -3.280; H 3.027 1.548 -0.234; H 4.527 0.237 1.225; H 4.351 -1.167 0.168; H 5.141 0.303 -0.436; H 2.791 -1.079 -1.740; H 3.482 0.423 -2.374; H 1.647 2.410 -1.610; H 1.996 2.031 -3.311; H 0.308 2.092 -2.696; H 1.648 -0.249 -4.129; H -0.036 -0.081 -3.588; H 0.925 -1.446 -3.024; O -2.025 -0.855 0.896; C -2.031 -2.088 1.549; C -3.407 -2.727 1.500; C -1.000 -3.018 0.919; N 0.310 -2.381 0.820; C 0.992 -2.389 2.110; C 1.135 -3.066 -0.164; H -1.769 -1.932 2.606; H -3.706 -2.899 0.463; H -4.142 -2.065 1.958; H -3.423 -3.683 2.029; H -1.330 -3.258 -0.093; H -0.927 -3.959 1.484; H 1.913 -1.817 2.025; H 1.210 -3.419 2.425; H 0.361 -1.927 2.868; H 2.107 -2.577 -0.211; H 1.282 -4.121 0.104; H 0.652 -3.014 -1.140; O -1.059 1.610 -0.777; C -1.510 2.623 0.043; C -2.907 3.062 -0.362; C -1.527 2.192 1.510; N -0.281 1.523 1.886; C 0.843 2.452 1.908; C -0.415 0.877 3.180; H -0.851 3.510 -0.044; H -2.903 3.399 -1.400; H -3.272 3.881 0.265; H -3.597 2.220 -0.279; H -2.329 1.464 1.646; H -1.710 3.055 2.167; H 0.678 3.246 2.650; H 0.965 2.912 0.929; H 1.752 1.903 2.143; H -0.617 1.610 3.974; H -1.238 0.165 3.142; H 0.511 0.353 3.422; O -1.387 -1.120 -1.365; H -1.944 -1.057 -0.300; H -1.750 -0.389 -1.873"}}, "rates": {"method": "Transition-state theory for this one path, with no tunnelling or recrossing, for a free precursor molecule in 100 Pa of the co-reactant. It's capped where the step or its reverse would outrun the collisions of hard spheres 5 Å across. Where the two bind by over about 90 kJ/mol, most of the precursor can be held as their complex, and reacts more slowly than this. It's the forward rate alone, in the high-pressure limit, so a small molecule at a reactor's pressure can be far slower, and a surface far faster. The rates aren't checked against measurements, and an error of 10 kJ/mol changes one 8-fold at 300 °C. The methods share their entropies, whose error can be tenfold too, and isn't in the spread.", "200 °C": {"log10_of_the_rate_per_s": {"ωB97M-V": 3.2, "PBE0-D3(BJ)": 3.1, "r²SCAN-D4": 4.4, "ωB97M(2)": 2.7}, "spread_across_methods_in_powers_of_ten": 1.7, "in_ωB97M-V": {"set_by": "the saddle", "ΔH_kJ_per_mol": -19, "log10_of_the_prefactor_of_exp(−ΔH/RT)_per_s": 1.2}}, "300 °C": {"log10_of_the_rate_per_s": {"ωB97M-V": 3.0, "PBE0-D3(BJ)": 2.8, "r²SCAN-D4": 4.0, "ωB97M(2)": 2.6}, "spread_across_methods_in_powers_of_ten": 1.4, "in_ωB97M-V": {"set_by": "the saddle", "ΔH_kJ_per_mol": -18, "log10_of_the_prefactor_of_exp(−ΔH/RT)_per_s": 1.3}}, "400 °C": {"log10_of_the_rate_per_s": {"ωB97M-V": 2.8, "PBE0-D3(BJ)": 2.7, "r²SCAN-D4": 3.7, "ωB97M(2)": 2.5}, "spread_across_methods_in_powers_of_ten": 1.2, "in_ωB97M-V": {"set_by": "the saddle", "ΔH_kJ_per_mol": -18, "log10_of_the_prefactor_of_exp(−ΔH/RT)_per_s": 1.4}}}, "species": [{"species": "In(dmap)3", "name": "tris(1-dimethylamino-2-propoxo)indium", "formula": "C15H36InN3O3", "spin": "singlet", "starts_relaxed": {"by the learned potential": 40, "by DFT, until clearly higher": 3}, "in_PBE0-D3(BJ)": {"bonds_to_the_centre": [{"ligand": "dmap", "count": 1, "binds": "by 2 of its 2 possible donor atoms", "distances_Å": {"In–O": 2.045, "In–N": 2.583}, "sum_of_those_bonds'_orders": 0.84, "ligand's_intrinsic_charge_e": -0.39}, {"ligand": "dmap", "count": 1, "binds": "by 2 of its 2 possible donor atoms", "distances_Å": {"In–O": 2.062, "In–N": 2.439}, "sum_of_those_bonds'_orders": 0.85, "ligand's_intrinsic_charge_e": -0.38}, {"ligand": "dmap", "count": 1, "binds": "by 2 of its 2 possible donor atoms", "distances_Å": {"In–O": 2.076, "In–N": 2.455}, "sum_of_those_bonds'_orders": 0.84, "ligand's_intrinsic_charge_e": -0.38}], "angles_degrees": {"N–In–N": [94, 110, 151], "N–In–O": [74, 77, 82, 91, 98, 104, 166], "O–In–O": [98, 108, 152]}, "centre's_charge_e": {"intrinsic": 1.15, "Bader": 1.88}, "dipole_moment_D": 3.25, "highest_filled_level_eV": -6.14, "orbital_gap_eV": 5.85, "zero_point_energy_kJ_per_mol": 1359.7, "entropy_at_298_K_J_per_mol_K": 741, "strongest_harmonic_infrared_bands_[cm⁻¹,km/mol]": [[1179, 205], [2890, 180], [2989, 249], [3002, 336], [3111, 163]], "atoms_Å": "In 0.000 0.000 0.000; O 0.613 0.515 -1.882; C 1.945 0.509 -2.245; C 2.151 1.362 -3.484; C 2.838 1.026 -1.118; N 2.555 0.349 0.140; C 3.110 -0.996 0.162; C 3.073 1.080 1.282; H 2.279 -0.517 -2.496; H 1.531 0.986 -4.298; H 1.850 2.393 -3.280; H 3.195 1.357 -3.809; H 2.619 2.089 -0.981; H 3.903 0.935 -1.387; H 2.777 -1.556 -0.708; H 4.210 -0.968 0.153; H 2.769 -1.503 1.064; H 4.173 1.077 1.295; H 2.705 0.620 2.200; H 2.743 2.116 1.241; O 0.320 -0.871 1.842; C -0.176 -2.151 2.038; C -0.947 -2.233 3.345; C -1.086 -2.610 0.893; N -0.486 -2.353 -0.418; C 0.618 -3.262 -0.683; C -1.472 -2.465 -1.490; H 0.665 -2.867 2.110; H -1.805 -1.556 3.311; H -0.305 -1.931 4.173; H -1.309 -3.247 3.539; H -2.011 -2.030 0.931; H -1.333 -3.676 1.003; H 1.092 -2.996 -1.629; H 0.260 -4.298 -0.753; H 1.358 -3.208 0.112; H -1.000 -2.200 -2.437; H -1.858 -3.492 -1.558; H -2.282 -1.765 -1.302; O -2.047 0.179 -0.295; C -2.583 1.437 -0.121; C -4.093 1.358 0.025; C -1.985 2.082 1.122; N -0.518 2.150 1.065; C -0.086 3.253 0.213; C -0.003 2.310 2.422; H -2.368 2.086 -0.991; H -4.521 0.885 -0.859; H -4.543 2.348 0.140; H -4.353 0.749 0.895; H -2.247 1.448 1.973; H -2.391 3.088 1.302; H -0.479 4.211 0.579; H -0.424 3.091 -0.809; H 1.002 3.305 0.203; H -0.480 3.163 2.922; H -0.192 1.396 2.984; H 1.069 2.483 2.399"}}, {"species": "H2O", "name": "water", "formula": "H2O", "smiles": "O", "spin": "singlet"}, {"species": "In(OH)(dmap)2", "name": "bis(1-dimethylamino-2-propoxo)(hydroxo)indium", "formula": "C10H25InN2O3", "spin": "singlet", "starts_relaxed": {"by the learned potential": 32, "by DFT, until clearly higher": 2}, "in_PBE0-D3(BJ)": {"bonds_to_the_centre": [{"ligand": "OH", "count": 1, "distances_Å": {"In–O": 2.017}, "bond_order": 0.71, "relaxed_force_constant_N_per_m": 251, "ligand's_intrinsic_charge_e": -0.53}, {"ligand": "dmap", "count": 1, "binds": "by 2 of its 2 possible donor atoms", "distances_Å": {"In–O": 2.055, "In–N": 2.356}, "sum_of_those_bonds'_orders": 0.89, "ligand's_intrinsic_charge_e": -0.35}, {"ligand": "dmap", "count": 1, "binds": "by 2 of its 2 possible donor atoms", "distances_Å": {"In–O": 2.049, "In–N": 2.345}, "sum_of_those_bonds'_orders": 0.91, "ligand's_intrinsic_charge_e": -0.34}], "angles_degrees": {"N–In–N": [160], "N–In–O": [79, 89, 91, 98, 102], "O–In–O": [116, 122, 123]}, "centre's_charge_e": {"intrinsic": 1.22, "Bader": 1.87}, "dipole_moment_D": 1.09, "highest_filled_level_eV": -6.54, "orbital_gap_eV": 6.19, "zero_point_energy_kJ_per_mol": 940.4, "entropy_at_298_K_J_per_mol_K": 621, "strongest_harmonic_infrared_bands_[cm⁻¹,km/mol]": [[968, 120], [1180, 204], [2919, 167], [3011, 260], [3112, 114]], "atoms_Å": "In 0.000 0.000 0.000; O 1.841 -0.196 0.800; H 2.008 -1.083 1.118; O -1.486 -1.390 0.288; C -1.778 -2.223 -0.781; C -3.280 -2.401 -0.921; C -1.213 -1.685 -2.100; N 0.188 -1.275 -1.972; C 1.076 -2.415 -1.777; C 0.614 -0.479 -3.118; H -1.343 -3.224 -0.610; H -3.754 -1.434 -1.110; H -3.690 -2.804 0.005; H -3.534 -3.082 -1.738; H -1.778 -0.790 -2.380; H -1.323 -2.428 -2.903; H 2.095 -2.056 -1.637; H 1.046 -3.089 -2.643; H 0.781 -2.973 -0.890; H 1.651 -0.170 -2.977; H 0.542 -1.059 -4.047; H -0.005 0.414 -3.183; O -0.517 1.621 -1.141; C -1.187 2.651 -0.498; C -2.246 3.242 -1.411; C -1.849 2.175 0.799; N -0.924 1.406 1.635; C 0.114 2.247 2.223; C -1.635 0.663 2.670; H -0.482 3.461 -0.241; H -1.780 3.599 -2.330; H -2.766 4.080 -0.939; H -2.980 2.477 -1.676; H -2.674 1.504 0.538; H -2.260 3.024 1.363; H -0.325 2.989 2.904; H 0.664 2.767 1.441; H 0.819 1.620 2.766; H -2.176 1.343 3.341; H -2.329 -0.032 2.202; H -0.918 0.090 3.259"}}, {"species": "Hdmap", "name": "1-dimethylamino-2-propanol", "formula": "C5H13NO", "smiles": "C[C@H](O)CN(C)C", "spin": "singlet"}], "run_times": ["search over shapes, conformers and spins, with the learned potential OrbMol-v2, 4 runs (3 to 58 atoms): 13 to 1,253 s each on 4 vCPUs (AMD EPYC).", "PBE0-D3(BJ) relaxations and vibrations, in the DFT code (58 atoms): 1,432 s on 32 vCPUs (AMD EPYC).", "single points in four functionals, with PBE0's charges and bond orders, in the DFT code, 2 runs (58 to 61 atoms): 549 to 570 s each on 32 vCPUs (AMD EPYC, Intel Xeon).", "PBE0-D3(BJ) relaxations and vibrations, in the DFT code (3 atoms): 7 s on 4 vCPUs (AMD EPYC).", "single points in four functionals, with PBE0's charges and bond orders, in the DFT code (3 atoms): 13 s on 4 vCPUs (AMD EPYC).", "PBE0-D3(BJ) relaxations and vibrations, in the DFT code (41 atoms): 948 s on 16 vCPUs (AMD EPYC).", "single points in four functionals, with PBE0's charges and bond orders, in the DFT code (41 atoms): 466 s on 16 vCPUs (Intel Xeon).", "PBE0-D3(BJ) relaxations and vibrations, in the DFT code (20 atoms): 37 s on 8 vCPUs (AMD EPYC).", "single points in four functionals, with PBE0's charges and bond orders, in the DFT code (20 atoms): 79 s on 8 vCPUs (AMD EPYC).", "PBE0 single points without and with spin–orbit coupling, in the DFT code, 2 runs (41 to 58 atoms): 46 to 88 s each on 16 vCPUs (AMD EPYC).", "PBE0 single points without and with spin–orbit coupling, in the DFT code, 2 runs (3 to 20 atoms): 3 to 7 s each on 4 vCPUs (AMD EPYC).", "search for the saddle point, with the learned potential OrbMol-v2 (61 atoms): 4,036 s on 4 vCPUs (AMD EPYC).", "PBE0-D3(BJ) saddle search and vibrations, in the DFT code (61 atoms): 1,032 s on 32 vCPUs (AMD EPYC).", "PBE0 single points without and with spin–orbit coupling, in the DFT code (61 atoms): 28 s on 32 vCPUs (AMD EPYC)."]}